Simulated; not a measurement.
{"formula": "NiO2", "space_group": "P-3m1", "property": "point defect", "of": {"defect": "F on O's site"}, "method": {"name": "r²SCAN+rVV10 supercell at one k-point, searched from several starting structures in PBEsol, corrected for its size, and set against HSE06's band edges", "program": "VASP 6.6.1, with our DFT code for the band edges and the permittivity, and pydefect 0.10.1 for the correction", "known_error": "Twenty donors' levels were 0.15 eV from measured ones on average, but the seven deeper than 0.1 eV were 0.4 off and the worst 1.4; formation energies were 0.5 eV off for Schottky and Frenkel pairs, nearly all in halides, and a like calculation of neutral oxygen vacancies was 0.8 eV off."}, "notes": ["Charges from +1 to −1 were calculated, in a supercell of 72 atoms whose images lie 9.6 Å apart. There, at one mean-value k-point, away from Γ, VASP relaxed seven defect structures with PBEsol, and then, with r²SCAN+rVV10, the best at each charge that the defect held. A relaxation stops, often at its first step in the second functional, once it is predicted to gain under 4 meV more in the first or 8 meV in the second, and that gain is counted. One that runs out of steps may have up to 50 meV left. The size correction (after Kumagai and Oba) uses a static permittivity of 4.5 to 17.9 by axis.", "The remaining notes are on the crystal's structure and ground state.", "The gap in r²SCAN+rVV10 is typically 20 to 30% too narrow, by our tests."], "caution": "Some of these results are doubtful; see the notes after them.", "values": {"host_band_gap_eV": 2.48, "stable_charges": [1, 0, -1], "transition_levels": [{"charges": "+1/0", "above_valence_band_eV": 1.47, "below_conduction_band_eV": 1.01}, {"charges": "0/-1", "above_valence_band_eV": 1.9, "below_conduction_band_eV": 0.58}], "formation_energy_with_fermi_level_at_valence_band_top_eV": {"+1": -0.33, "0": 1.14, "-1": 3.04}, "formation_energy_with_fermi_level_in_mid_gap_eV": 0.91, "growth_for_these_energies": {"chemical_potentials_from_elements_at_0_K_eV": {"F": -2.01, "O": 0.0}, "in_equilibrium_with": ["the phases into which the crystal would decompose, in its place", "solid Ni₂O₃ (structure by analogy)", "solid NiF₂ from the Materials Project"]}, "unpaired_electrons": {"+1": 0, "0": 1, "-1": 2}, "capture_of_a_carrier": {"charge_before": 0, "captures": "hole", "zero_phonon_line_eV": 1.47, "relaxation_energy_eV": 0.13, "mean_phonon_energy_meV": null, "huang_rhys_factor": null, "classical_barrier_to_nonradiative_capture_eV": null, "emission_peak_if_radiative_eV": 1.34, "emission_width_at_300_K_eV": 0.19}}, "structure": {"cell": {"a": 2.772, "c": 4.335}, "sites": [["Ni", "1a", 0, 0, 0], ["O", "2d", "1/3", "2/3", 0.2168]], "relaxed_in": "r²SCAN+rVV10", "starting_structure": "a calculated one from the Materials Project"}, "ground_state": {"method": "r²SCAN+rVV10", "program": "our DFT code", "energy_above_hull_meV_per_atom": 19, "magnetic_order": "none"}, "notes_on_the_results": {"notes": ["Aligned by the mean electrostatic potential, HSE06's valence-band top lies 0.80 eV below r²SCAN+rVV10's, and its conduction-band bottom 0.49 eV above r²SCAN+rVV10's, whose gap is 1.19 eV with the supercell's settings. Unless it is said below, a deep level stays put while those edges move, so its depth changes by that edge's shift.", "At a charge of +1, it has 3 Ni at 1.95 Å, where O had 3 Ni at 1.86 Å. At a charge of 0, with one unpaired electron and 70% of the atoms' spin on three Ni, it has 3 Ni at 1.97 Å, where O had 3 Ni at 1.86 Å. At a charge of −1, with two unpaired electrons and 64% of the atoms' spin on two Ni, it has 3 Ni at 1.89 to 2.08 Å, where O had 3 Ni at 1.86 Å, and lies 0.3 Å off the site.", "By these energies the crystal can't form from O₂ at 1000 K and 1 bar (−1.10 eV for O), so, of the growths that its competing phases allow, the one that needs the least of that gas is taken, whether or not it is the best. These energies put the crystal 8 meV per atom above its competing phases of other formulas, which is within the functional's error, so it is taken as level with them, which narrows the chemical potentials' range or fixes them.", "At a charge of 0 the defect can capture a hole from the valence-band top, which frees 1.47 eV. The atoms then move, by 0.4 amu^½ Å in mass-weighted distance, and give 0.13 eV to phonons, so the emission peaks at 1.34 eV. Of that relaxation, 0.05 eV is the correction for the cell's size, mostly for the ions' polarisation beyond it. The motion and its forces are only those within the cell. They relax too little within the cell for the phonons' energy to be told from noise, but by a classical estimate the band is 0.19 eV wide at half its height at 300 K. As it came, that energy is 66 meV, for a Huang–Rhys factor of 1.9, which is only for information. The two states' parabolas cross 3.6 eV up, which is the classical barrier to capture without light. Any error in HSE06's gap passes into these energies. With so little relaxation the barrier can't be told from noise either. In our tests in GaN, this method's emission peaks were 0.15 to 0.9 eV too low.", "With the Fermi level less than 0.33 eV above the valence-band top its energy is below zero, so it would form until it had pushed the Fermi level back.", "Each charge's spin was chosen in PBEsol, at a k-point that splits degenerate levels, so a higher one may be the true one. Only the nearest neighbours are listed, so longer bonds may be left out. The host's Ni may turn high-spin beside a defect, which wasn't sought, so lower states may have been missed. In such a compound of Ni, HSE06's gap may be too wide as well as too narrow, and the levels' depths err with it. The edges' error also passes into the formation energies of charged states, and of those with a shallow or localised carrier."]}, "run_times": {"this_property": ["Our DFT code, r²SCAN single point, 2 runs (3 atoms): 4 s (384 k-points) and 4 s (1,521 k-points) on 4 vCPUs (AMD EPYC).", "Our DFT code, r²SCAN single point with band energies, 3 runs (3 atoms): from 4 s (384 k-points, bands at 256 k-points) to 4 s (756 k-points, bands at 4 k-points) on 4 vCPUs (AMD EPYC), summing to 12 s.", "Our DFT code, HSE06 single point with band energies (3 atoms, 600 k-points, bands at 5 k-points): 29 s on 16 vCPUs (AMD EPYC).", "Our DFT code, r²SCAN DFPT Γ-point phonons, permittivity and Born charges with their ground state (3 atoms, 847 k-points, further k-points of its own for the field's response): 17 s on 4 vCPUs (AMD EPYC).", "pydefect, finite-size charge corrections, 9 runs: 2 to 3 s each on 4 vCPUs, summing to 19 s.", "Its runs, timed or not, include those on the perfect crystal, and any on an element, but not those behind its hull of competing phases."]}}